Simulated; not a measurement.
{"formula": "Ba3SrCa4", "space_group": "Pmn2_1", "property": "magnetic moments under pressure", "method": {"name": "r²SCAN, from cells of slightly less and more volume with the shape and atoms relaxed, at 0 K", "program": "dft", "known_error": "In our tests of r²SCAN on three strongly magnetic metals, the net moment's fall with pressure was within 12% of the measured one in two of them, but three times too small in YFe₂, and in 29 crystals whose d ln m/d ln V was 1 or more, another meta-GGA found no magnetic order in half, and typically differed by a factor of two in the rest."}, "caution": "Some of these results are doubtful; see the notes after them.", "structure": {"cell": {"a": 13.59, "b": 8.51, "c": 7.286}, "sites": [["Ba", "2a", 0, 0.131, 0], ["Ba", "4b", 0.2445, 0.1334, 0.3522], ["Sr", "2a", 0, 0.6188, 0.0194], ["Ca", "2a", 0, 0.3882, 0.5243], ["Ca", "2a", 0, 0.8623, 0.505], ["Ca", "4b", 0.244, 0.6179, 0.3496]], "relaxed_in": "r²SCAN", "starting_structure": "a calculated one from the Alexandria database"}, "values": {"log_moment_slope_with_log_volume": -0.2, "hydrostatic_bulk_modulus_GPa": 12.2}, "ground_state": {"method": "r²SCAN", "program": "dft", "energy_above_hull_meV_per_atom": 0, "magnetic_order": "ferromagnetic", "kind_of_order_is_decided_in_this_method": false}, "notes_on_the_results": {"notes": ["With 2% less and more volume (steps of 0.02 in ln V), and the shape and atoms relaxed, in the same magnetic order, the pressure changes by +0.25 and −0.24 GPa, which is a bulk modulus of 12.2 GPa. Each 1% of volume changes a by 0.36%, b by 0.35% and c by 0.28%.", "The integral of the spin density's size, which is 0.61 μB per atom, changes by +0.38% when squeezed and by −0.41% when stretched, so d ln m/d ln V is −0.20. The net moment changes by +0.005 and −0.005 μB per formula unit.", "Its elastic constants didn't settle whether the structure is mechanically stable, and these results are for it with its symmetry kept.", "The remaining notes are on the crystal's structure and ground state.", "DFT often gives a metal weak moments that the real one lacks, so this one's may not be real."]}, "run_times": {"this_property": ["r²SCAN relaxation in a fixed cell, 6 runs (16 atoms, 108 k-points, spin-polarised): from 75 s (1 step) to 4.0 min (3 steps) on 16 vCPUs (AMD EPYC), summing to 14 min."]}}